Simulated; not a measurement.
{"material": "amorphous Ca₀.₈Si₀.₂O₁.₂ on Si", "family": "amorphous insulators on silicon, germanium and other cubic channels", "design": {"channel": "Si", "host": "Ca", "guest": "Si", "share": 0.2, "nitrogen": 0}, "what": "one cell of amorphous Ca₀.₈Si₀.₂O₁.₂", "formula": "Ca40O60Si10", "method": "Quenched from the melt with the learned potential PET-MAD, which also gave the vibrations, and relaxed with its cell in r²SCAN (our DFT code). The gap with vibrations is from one snapshot, so its difference from the gap at rest is noisy. A gap is at Γ. It passes over one filled level for every 20 anions, and up to as many empty ones that are spread over fewer than ten atoms. Our DFT code is version 0.2.0, and VASP is version 6.6.1, in our patched build r10. PET-MAD gives forces in two ways, as the gradient of its energy and by a quicker direct prediction, which needn't agree with it. This cell was quenched with the gradient, and the glasses in the method's own check against measurements with the direct forces. The optical permittivity is from r²SCAN in VASP.", "check_against_measurements": {"summary": "This method failed its check, against internal photoemission from one group on 12 channels and photoemission from seven groups on silicon. Between channels, a change in the insulator's conduction edge over the channel's valence edge was 0.68 eV off (root mean square), where 0.5 was allowed and predicting no change gives 0.70. A change of insulator was 0.69 eV off for electrons, against 0.64, and 0.87 for holes, against 0.92. Without silica, both were about twice as far off as predicting no change. Against internal photoemission, the conduction edges of insulators other than silica lay 0.5 eV too low on silicon, on average, and 0.5 eV too high on germanium. Barriers for holes were 0.7 eV too high on average, and Al₂O₃'s and HfO₂'s on silicon 0.9 to 2.3 eV too high. Nine of the alloy channels weren't compared, SiGe among them. The channel's gap, which the barrier for electrons subtracts, is unchecked, as are the density, the permittivity and the bonds.", "properties": {}}, "caveats": ["By our own rule, a cell is partly crystallised if its cations' strongest Bragg peak is over half a perfect crystal's. Glassy ones have 0.15 to 0.4 of it, and some lie between.", "The hybrid's gaps of these glasses can miss those of real films by about 2 eV either way. Silica's is 9.9 eV against a measured 8.9 (Afanas'ev and Stesmans, 2000)."], "quench_ps": 14.1, "partly_crystallised": false, "density_g_cm3": 2.842, "optical_permittivity_zz": 2.945, "gap_ev": {"r2scan": 3.907, "hse06": 4.892, "dielectric_dependent_pbe0": 6.425, "dielectric_dependent_pbe0_with_vibrations": 6.166}, "cations": {"Ca": {"anions_around": 5.45, "median_bond_angstrom": 2.344}, "Si": {"anions_around": 4.0, "median_bond_angstrom": 1.638}}, "largest_force_left_ev_angstrom": 0.059, "structure_from_learned_potential": {"lattice_angstrom": [[11.859, 0.0, 0.0], [0.0, 11.859, 0.0], [0.0, 0.0, 11.859]], "sites_fractional": [["Ca", 0.5587, 0.1237, 0.1507], ["O", 0.7384, 0.8891, 0.4561], ["Si", 0.0544, 0.3227, 0.1681], ["Ca", 0.9043, 0.2404, 0.6652], ["O", 0.8028, 0.5067, 0.0799], ["O", 0.1653, 0.2616, 0.216], ["O", 0.0325, 0.1036, 0.3599], ["Ca", 0.8916, 0.4493, 0.4474], ["Si", 0.3245, 0.4995, 0.5252], ["O", 0.4244, 0.3764, 0.9623], ["Si", 0.2998, 0.8318, 0.4384], ["O", 0.5294, 0.5313, 0.7461], ["O", 0.9663, 0.5897, 0.9598], ["O", 0.6534, 0.7313, 0.5854], ["Ca", 0.6877, 0.6582, 0.1373], ["Ca", 0.8404, 0.7705, 0.3307], ["Ca", 0.5774, 0.6396, 0.8874], ["O", 0.5681, 0.2638, 0.51], ["Ca", 0.1794, 0.7288, 0.6955], ["Ca", 0.7724, 0.9308, 0.0868], ["O", 0.7582, 0.184, 0.4148], ["Ca", 0.8527, 0.1976, 0.2365], ["Ca", 0.7957, 0.2002, 0.9223], ["O", 0.97, 0.1693, 0.8362], ["Ca", 0.0791, 0.7009, 0.4495], ["O", 0.2232, 0.4863, 0.4293], ["O", 0.1017, 0.4268, 0.0907], ["O", 0.2639, 0.728, 0.3554], ["O", 0.604, 0.9308, 0.1991], ["Ca", 0.3628, 0.7785, 0.9519], ["Ca", 0.3635, 0.4488, 0.7912], ["O", 0.1028, 0.9811, 0.1822], ["O", 0.4459, 0.5129, 0.463], ["O", 0.1706, 0.7479, 0.8917], ["Ca", 0.617, 0.137, 0.6535], ["Ca", 0.0448, 0.3315, 0.9114], ["O", 0.0387, 0.6352, 0.6242], ["Ca", 0.2325, 0.8402, 0.1933], ["O", 0.3115, 0.3884, 0.6085], ["O", 0.8493, 0.7621, 0.1393], ["O", 0.8482, 0.8283, 0.6472], ["Ca", 0.9967, 0.7633, 0.0308], ["Ca", 0.6942, 0.4284, 0.7424], ["O", 0.3783, 0.1567, 0.1221], ["O", 0.6644, 0.6802, 0.3203], ["Ca", 0.2806, 0.3005, 0.0618], ["Ca", 0.2481, 0.5724, 0.2552], ["Ca", 0.5724, 0.8321, 0.3705], ["Ca", 0.6435, 0.5573, 0.4667], ["O", 0.2538, 0.0927, 0.6085], ["Ca", 0.4204, 0.359, 0.3292], ["O", 0.7607, 0.591, 0.8649], ["O", 0.1984, 0.1886, 0.9249], ["Ca", 0.8911, 0.9776, 0.7737], ["Ca", 0.1209, 0.4669, 0.6472], ["Ca", 0.0709, 0.0839, 0.0178], ["O", 0.976, 0.3677, 0.272], ["Ca", 0.3642, 0.9488, 0.6697], ["O", 0.192, 0.9273, 0.7652], ["O", 0.2976, 0.601, 0.6163], ["O", 0.0045, 0.8859, 0.3718], ["O", 0.8617, 0.3979, 0.8874], ["O", 0.4236, 0.8273, 0.4977], ["O", 0.9423, 0.6135, 0.3588], ["O", 0.0145, 0.3457, 0.5548], ["O", 0.8822, 0.0082, 0.2287], ["O", 0.3708, 0.5889, 0.9705], ["O", 0.4569, 0.797, 0.7913], ["O", 0.5744, 0.2553, 0.2882], ["O", 0.7796, 0.501, 0.5926], ["O", 0.3095, 0.2338, 0.3969], ["Si", 0.1564, 0.8856, 0.8892], ["Ca", 0.1307, 0.2965, 0.412], ["O", 0.0258, 0.9191, 0.9168], ["Si", 0.7252, 0.8486, 0.5892], ["Ca", 0.6725, 0.3855, 0.1576], ["Ca", 0.859, 0.6432, 0.6851], ["O", 0.5015, 0.9791, 0.0092], ["O", 0.7201, 0.215, 0.1014], ["Si", 0.6532, 0.2732, 0.4021], ["Si", 0.0091, 0.9911, 0.2809], ["O", 0.5657, 0.5235, 0.0624], ["O", 0.6058, 0.7904, 0.0205], ["O", 0.4696, 0.0778, 0.761], ["O", 0.282, 0.9444, 0.3616], ["O", 0.3722, 0.4591, 0.1624], ["O", 0.4158, 0.8131, 0.1402], ["O", 0.9723, 0.0662, 0.6161], ["Ca", 0.9651, 0.5596, 0.1805], ["Ca", 0.3774, 0.2192, 0.5643], ["O", 0.2407, 0.934, 0.9855], ["O", 0.1709, 0.4497, 0.8276], ["Si", 0.8473, 0.5206, 0.9477], ["O", 0.7653, 0.0025, 0.9141], ["Ca", 0.3647, 0.0893, 0.9373], ["O", 0.9808, 0.2383, 0.0885], ["Ca", 0.8621, 0.0335, 0.4667], ["Ca", 0.1249, 0.0056, 0.5082], ["Ca", 0.1357, 0.1195, 0.749], ["Ca", 0.5943, 0.9399, 0.8413], ["O", 0.7095, 0.3974, 0.3687], ["O", 0.1322, 0.677, 0.1418], ["O", 0.7319, 0.2411, 0.7432], ["O", 0.2066, 0.834, 0.5408], ["Ca", 0.4757, 0.6838, 0.6388], ["Si", 0.4356, 0.4878, 0.0413], ["O", 0.6705, 0.9547, 0.6581], ["Ca", 0.1626, 0.5702, 0.9702], ["Ca", 0.2682, 0.1086, 0.2661], ["Si", 0.5279, 0.877, 0.0969]]}, "structure_after_r2scan": {"lattice_angstrom": [[11.987, -0.187, -0.188], [-0.187, 12.024, 0.172], [-0.188, 0.172, 11.538]], "sites_fractional": [["Ca", 0.5556, 0.1193, 0.1475], ["O", 0.7511, 0.8846, 0.4613], ["Si", 0.0498, 0.3127, 0.1589], ["Ca", 0.8934, 0.2305, 0.6531], ["O", 0.8075, 0.5034, 0.0889], ["O", 0.1592, 0.2491, 0.203], ["O", 0.0512, 0.0906, 0.3544], ["Ca", 0.8857, 0.4469, 0.4491], ["Si", 0.3175, 0.5049, 0.5201], ["O", 0.4238, 0.3817, 0.9568], ["Si", 0.3068, 0.8417, 0.4368], ["O", 0.5326, 0.5396, 0.7378], ["O", 0.9645, 0.601, 0.9671], ["O", 0.6418, 0.74, 0.5813], ["Ca", 0.6959, 0.6548, 0.1418], ["Ca", 0.8466, 0.758, 0.3451], ["Ca", 0.5823, 0.6455, 0.8837], ["O", 0.5639, 0.2708, 0.509], ["Ca", 0.1853, 0.7246, 0.6976], ["Ca", 0.7698, 0.9282, 0.097], ["O", 0.7616, 0.1961, 0.4343], ["Ca", 0.847, 0.1987, 0.2314], ["Ca", 0.7986, 0.2004, 0.9236], ["O", 0.9652, 0.168, 0.831], ["Ca", 0.0971, 0.6826, 0.4381], ["O", 0.2068, 0.5038, 0.4304], ["O", 0.094, 0.4176, 0.0786], ["O", 0.2771, 0.7364, 0.3567], ["O", 0.6026, 0.9315, 0.2053], ["Ca", 0.3622, 0.7785, 0.9514], ["Ca", 0.361, 0.4653, 0.7867], ["O", 0.0755, 0.9547, 0.1669], ["O", 0.4309, 0.5209, 0.4464], ["O", 0.169, 0.7497, 0.892], ["Ca", 0.6201, 0.1367, 0.6475], ["Ca", 0.0423, 0.332, 0.8995], ["O", 0.0453, 0.6342, 0.6207], ["Ca", 0.2354, 0.8466, 0.1885], ["O", 0.3073, 0.3925, 0.6044], ["O", 0.8497, 0.7676, 0.148], ["O", 0.8408, 0.8141, 0.6706], ["Ca", 0.0016, 0.7728, 0.0505], ["Ca", 0.6949, 0.4306, 0.7485], ["O", 0.3767, 0.1552, 0.1191], ["O", 0.6679, 0.6771, 0.3272], ["Ca", 0.2803, 0.2994, 0.0552], ["Ca", 0.2845, 0.5857, 0.2594], ["Ca", 0.582, 0.8262, 0.379], ["Ca", 0.6391, 0.5581, 0.4779], ["O", 0.2442, 0.0991, 0.5993], ["Ca", 0.4383, 0.36, 0.3322], ["O", 0.759, 0.5902, 0.8707], ["O", 0.1957, 0.1862, 0.9176], ["Ca", 0.8813, 0.9746, 0.7775], ["Ca", 0.1196, 0.4664, 0.6393], ["Ca", 0.0633, 0.0837, 0.0101], ["O", 0.979, 0.3539, 0.2684], ["Ca", 0.3584, 0.9544, 0.6645], ["O", 0.1918, 0.9313, 0.7614], ["O", 0.3007, 0.6013, 0.617], ["O", 0.0048, 0.8777, 0.3765], ["O", 0.8658, 0.4068, 0.8899], ["O", 0.4307, 0.8477, 0.4975], ["O", 0.9455, 0.6034, 0.3591], ["O", 0.0121, 0.3389, 0.5539], ["O", 0.8754, 0.0125, 0.2453], ["O", 0.3717, 0.5905, 0.9662], ["O", 0.4533, 0.8026, 0.789], ["O", 0.5813, 0.2457, 0.2874], ["O", 0.7839, 0.506, 0.5965], ["O", 0.3114, 0.2512, 0.3956], ["Si", 0.1544, 0.885, 0.8868], ["Ca", 0.1275, 0.2887, 0.4112], ["O", 0.0264, 0.917, 0.9103], ["Si", 0.728, 0.8464, 0.5975], ["Ca", 0.6688, 0.3833, 0.1499], ["Ca", 0.877, 0.6361, 0.6998], ["O", 0.4934, 0.9723, 0.0089], ["O", 0.7139, 0.217, 0.0967], ["Si", 0.6545, 0.2761, 0.4058], ["Si", 0.0062, 0.9816, 0.2806], ["O", 0.5677, 0.5269, 0.0592], ["O", 0.6067, 0.7929, 0.0268], ["O", 0.4708, 0.0804, 0.7508], ["O", 0.2789, 0.9497, 0.3548], ["O", 0.3784, 0.4561, 0.1617], ["O", 0.4177, 0.8036, 0.1448], ["O", 0.967, 0.0591, 0.6135], ["Ca", 0.9794, 0.5474, 0.1847], ["Ca", 0.3741, 0.225, 0.5742], ["O", 0.2399, 0.9304, 0.9888], ["O", 0.169, 0.4568, 0.8254], ["Si", 0.8496, 0.5239, 0.9546], ["O", 0.7631, 0.0067, 0.9213], ["Ca", 0.357, 0.0851, 0.9361], ["O", 0.9694, 0.2304, 0.08], ["Ca", 0.8593, 0.0343, 0.4571], ["Ca", 0.1155, 0.9881, 0.5152], ["Ca", 0.1256, 0.1192, 0.7401], ["Ca", 0.5917, 0.9451, 0.8427], ["O", 0.701, 0.4028, 0.3686], ["O", 0.1417, 0.6705, 0.1514], ["O", 0.73, 0.2457, 0.7424], ["O", 0.2194, 0.8341, 0.5433], ["Ca", 0.4704, 0.6963, 0.6356], ["Si", 0.4373, 0.4897, 0.0377], ["O", 0.684, 0.9571, 0.6615], ["Ca", 0.1571, 0.5721, 0.9723], ["Ca", 0.271, 0.1182, 0.2745], ["Si", 0.5274, 0.8726, 0.1017]]}, "run_times": ["r²SCAN and HSE06 on the channel's crystal in our DFT code (8 atoms): 26 s on 16 vCPUs (Intel Xeon).", "melt and quench of the insulator on the channel with PET-MAD, 10 runs (225 atoms): 544 to 1,402 s each on 16 vCPUs (AMD EPYC, Intel Xeon).", "r²SCAN relaxation of the stack in our DFT code, 10 runs (225 atoms): 125 to 581 s each on 16 vCPUs (AMD EPYC, Intel Xeon).", "melt, quench and vibrations of the glass with PET-MAD, on its energy's gradient, 6 runs (110 atoms): 2,086 to 2,393 s each on 4 vCPUs (Intel Xeon).", "r²SCAN relaxation of the glass in our DFT code, 6 runs (110 atoms): 94 to 356 s each on 16 vCPUs (AMD EPYC, Intel Xeon).", "levels of the glass in our DFT code, once with HSE06 and twice with dielectric-dependent PBE0, 6 runs (110 atoms): 266 to 454 s each on 16 vCPUs (AMD EPYC, Intel Xeon)."]}